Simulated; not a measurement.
{"defect": "a dangling bond on Ge, backed by two Si and one Ge", "passivant": "NH₂", "place": "1.4 Å into the Si₀.₂₅Ge₀.₇₅ from interface 1, relaxed Si₀.₂₅Ge₀.₇₅(001) under SiO₂", "stack": "SiO₂ on relaxed Si₀.₂₅Ge₀.₇₅(001)", "series": ["one dangling bond's passivants (at H107, a dangling bond on Ge, backed by two Si and one Ge) in a stack of SiO₂ on relaxed Si₀.₂₅Ge₀.₇₅(001), by the passivant", "NH₂ on the dangling bonds in a stack of SiO₂ on relaxed Si₀.₂₅Ge₀.₇₅(001)"], "model": "The clean cell has 212 atoms and is 11.2 × 11.2 Å in the plane. It repeats 18 Å of Si₀.₂₅Ge₀.₇₅ and 12 Å of amorphous SiO₂, with no vacuum. In the plane the Si₀.₂₅Ge₀.₇₅ has r²SCAN's lattice constant (a = 5.611 Å). The alloy is ordered, but its atoms that bond to the film's anions are all Si, and those that bear H are Ge. Its band edges are those of a 16-atom cell of another order, which in r²SCAN lay within 0.06 eV (about 10% of the gap) of the mean of six random 64-atom ones. The film is one small, fully bonded network of about 2.2 g/cm³, which stands in for the glass. The channel's atoms with one, two and three bonds to O number 5, 2 and 1 at interface 1, and 4, 3 and 2 at interface 2. The cell has the bonds of a model of SiO₂ on relaxed Si₀.₅Ge₀.₅(001). That is one of 48 networks that were annealed by switching bonds under a model of springs, with four H atoms on chosen sorts of site. The learned potential PET-MAD relaxed the lowest, and r²SCAN chose among eight for a low energy, a clean gap, a small field in the channel and a usual density. The cell was aged until 47 anneals and pushes with PET-MAD proposed nothing that r²SCAN put 0.01 eV lower. r²SCAN then relaxed its atoms and its period. A real interface has many local structures, and this is only one. The alloy's order has two planes of pure Ge and two of half Ge in turn, which a trend with depth will follow.", "method": "Plane-wave PAW DFT in our DFT code, with waves that fade out about a cutoff of 510 eV and end at 561, the one k-point (¼, ¼, ¼) and 0.01 eV of Gaussian smearing. The meta-GGA r²SCAN and the screened hybrid HSE06 each relaxed all the atoms, at a fixed lattice. The learned potential PET-MAD, which knows no charge, relaxed 12 starts of the bare defect and 60 with the passivant, and proposed their forms. Rough neutral single points, and then the relaxed states' orbitals, suggested which charges could be stable with the Fermi level between about -1.6 and 2.5 eV on HSE06's scale below. No charge past ±4 was tried, nor past ±2 in a cell that differs from the clean one only by an O atom or an added H. r²SCAN relaxed the likeliest forms, and any that were built by rule, with the charge +1, 0 or −1 when bare and 0 with the passivant. In each charge that the passivated one held, it also relaxed any new form among the lowest two that another learned potential found from those forms and 32 or more distortions. For the passivated defect that search had two rounds, whose starts and forms are counted together, repeats included. The second had more and other distortions, and handed up to twice as many forms to r²SCAN. HSE06 relaxed the lowest of them, and further starts. Each charge's lowest state was then solved again with a free spin and a search for lower electronic states. A charge counts only if it stays at the defect, and its periodic images are removed by this study's own solution of Komsa and Pasquarello's model for layered dielectrics. The single points are only of the charges that HSE06 holds. So small a cell can't show a shallow level. A layer's band edges are calculated apart, in the same functional on a k-mesh, and lined up by the potential at its inner atoms. They are the bulk material's, and lack a thin layer's confinement, though a monolayer's are those of the lone sheet. A crystal's have r²SCAN's shift from spin–orbit coupling, which nothing else has, and a glass's lie in the tails of its bands. No energy has vibrations or temperature.", "known_errors": "Against 10 measured activation energies of H₂'s reaction with dangling bonds and of the H's loss, with zero-point terms, HSE06 was 0.35 eV off on average (16% of their size). That missed our marks, but beat predicting no change between like cases. The others' mean misses were: HISS 0.36 eV (17%), r²SCAN 0.39 eV (18%). At the Si and Ge of a channel, its barriers counted from H₂ in the gas were on average 0.33 eV too low (21%), and its energies to free an H atom 0.48 eV too high (18%). Some of the measured barriers count from H₂ dissolved in the oxide, which could move that first error by 0.1 eV (6%) either way. Those are all in Si, SiGe, SiC or SiO₂, and no other material's, passivant's or step's energy was checked. r²SCAN's anharmonic X–H stretches were on average 2.6% from 12 measured ones, some of them on free surfaces. That failed our check, as it did no better between like cases than predicting no change. Against 10 measured levels of dangling bonds at Si and SiC under SiO₂, HSE06 was 0.58 eV off on average (28% of the gap). That failed our check, as it did no better between like cases than predicting no change. On Si its +1/0 levels were on average 0.31 eV too low (28%), and its 0/−1 levels 0.13 eV too high (12%). On SiC those of a C adatom over a second-layer C, which may not be the measured centre, were 2.01 eV too high (62%). Against 46 measured levels of main-group defects in bulk crystals, placed in the middle of such stacks' channels, HSE06 gave a value for 43, and was 0.13 eV off on average (7% of the gap). That missed our marks, but beat predicting no change between like cases. Against 24 measured levels of transition metals placed likewise, HSE06 was 0.18 eV off on average (13% of the gap). That passed our check. Against 9 measured levels in insulators, which are less surely assigned, HSE06 gave a value for 7, and was 0.54 eV off on average (8% of the insulator's calculated gap), mostly too low. That missed our marks, but beat predicting no change between like cases. Against 36 measured valence offsets at insulators, HSE06 was 0.73 eV off on average (36% of their size), mostly too low. That missed our marks, but beat predicting no change between like cases. HSE06's isotropic hyperfine couplings were a median of 22% from 9 measured ones. That missed our marks, but beat predicting no change between like cases. This stack's HSE06 barrier for electrons from Si₀.₂₅Ge₀.₇₅ into amorphous SiO₂, as a mean over its interfaces, is 0.81 eV (26%) under one laboratory's measurement. A 4×4 k-mesh moved r²SCAN's formation energies of seven defects by up to 0.03 eV (about 1%) in a stack on Si that is 12 Å wide, and a Si vacancy's by 0.18 eV (about 5%) in one of 11 Å. The search for forms had one round unless the method says two, and it can miss a lower one, above all in a glass. After one round, a harder search put some charge over 0.1 eV lower in r²SCAN in 18 of 70 random defects, by 0.55 eV on average (19% of those formation energies) and up to 1.3. After two, a third round did so in 8 of 50 others, by 0.47 eV on average (23% of those formation energies) and up to 1.0. A state with fewer than two unpaired electrons had our DFT code's light search for lower electronic states, and its standard one lowered none of 180 such states. In 139 defects, VASP's r²SCAN levels on the same structures differed by 0.02 eV on average (0.8% of the first layer's HSE06 gap). In 73 cases drawn at random, a wider search from another seed found a passivated form over 0.1 eV lower in r²SCAN for 21, by up to 3.44 eV (74% of its binding energy). In 69 cases, VASP's r²SCAN binding energy on the same structures differed by 0.03 eV on average (0.5%).", "notes": ["The stack was built round an H atom at this site, so a larger passivant may have less room than one that was there as the insulator grew.", "In each charge the search preferred forms in which the passivant stays as a cap on that atom. One with other bonds can be lower.", "In HSE06 the passivant isn't only a cap, as it also bonds to other atoms: in charge 0, Si117. Such a charge's energies aren't those of one bond.", "Bare: At a level outside the gap of Si₀.₂₅Ge₀.₇₅, one of the two charges would in time give its carrier to those bands. It stays at the defect here, since this thin cell's gap is wider or its own atoms hold it.", "With the passivant: No other charge was run, as no form had an orbital at the defect that could take one in that range. This cell can't show a shallow level.", "With the passivant: The defect may have further levels in its own layer's wider gap, since a charge whose orbital lies in the bands of Si₀.₂₅Ge₀.₇₅ can't be kept on it here.", "With the passivant: In charge 0 it lies 0.3 Å into the amorphous SiO₂ from interface 1, relaxed Si₀.₂₅Ge₀.₇₅(001) under SiO₂."], "conventions": "Edges, levels and orbitals count from each functional's own valence edge of Si₀.₂₅Ge₀.₇₅, where that layer comes nearest to the bare defect. A built-in field makes that edge vary with depth, which moves any energy that changes the charge. A binding energy is what it takes to remove the passivant, and a reaction energy is negative where passivation gives energy off. An energy at an edge or at mid-gap has the Fermi level there in Si₀.₂₅Ge₀.₇₅, and each defect in its lowest held charge. Atoms keep their numbers in the clean stack, added ones follow those, and z runs across the layers. Each near atom is at its periodic image nearest the defect, so a bond may cross the cell's edge. An IAO charge is an atom's charge in our DFT code's intrinsic atomic orbitals.", "band_edges_eV": {"HSE06": {"Si₀.₂₅Ge₀.₇₅": {"valence": 0.0, "conduction": 0.83}, "amorphous SiO₂": {"valence": -4.36, "conduction": 3.12}}, "HISS": {"Si₀.₂₅Ge₀.₇₅": {"valence": 0.0, "conduction": 1.11}, "amorphous SiO₂": {"valence": -4.92, "conduction": 3.62}}, "TASK": {"Si₀.₂₅Ge₀.₇₅": {"valence": 0.0, "conduction": 0.82}, "amorphous SiO₂": {"valence": -4.1, "conduction": 4.4}}, "r²SCAN": {"Si₀.₂₅Ge₀.₇₅": {"valence": 0.0, "conduction": 0.48}, "amorphous SiO₂": {"valence": -3.72, "conduction": 2.64}}, "G₀W₀ from HSE06, in the bulk crystal, on HSE06's scale, with no like correction to the defect's levels": {"known_error": "G₀W₀'s edges aren't shown to be better than the hybrids'. It has no vertex terms or vibrations, its gap of Si is 1.41 eV, or 26% over the 1.12 measured at room temperature, and a start from r²SCAN made seven crystals' gaps 6 to 15% narrower.", "Si₀.₂₅Ge₀.₇₅": {"valence": -0.53, "conduction": 0.48}}}, "binding_energy_eV": {"against a free NH₂ radical": {"with both in charge 0": {"HSE06": 2.7, "HISS": 2.75, "r²SCAN": 2.73}, "at the valence edge": {"HSE06": 2.7, "HISS": 2.7, "r²SCAN": 2.73}, "at mid-gap": {"HSE06": 2.7, "HISS": 2.75, "r²SCAN": 2.73}, "at the conduction edge": {"HSE06": 2.38, "HISS": 2.42, "r²SCAN": 2.54}}}, "reaction_energy_at_mid-gap_eV": {"exchanging atoms with N₂ molecules and H₂ molecules": {"HSE06": -1.22, "HISS": -1.4, "r²SCAN": -1.24}, "from NH₃, giving off 1/2 H₂": {"HSE06": -0.1, "HISS": -0.17, "r²SCAN": -0.25}}, "effect on the gap of Si₀.₂₅Ge₀.₇₅": {"bare, it has a deep level in the gap; with the passivant, it is neutral across the gap": ["HSE06", "HISS", "r²SCAN"]}, "lowest_held_charges_as_the_Fermi_level_rises_through_that_gap": {"bare": {"HSE06": ["0", "−1"], "HISS": ["+1", "0", "−1"], "TASK": ["0", "−1"], "r²SCAN": ["0", "−1"]}, "passivated": {"HSE06": ["0"], "HISS": ["0"], "r²SCAN": ["0"]}}, "charge_transition_levels_eV": {"bare": {"+1/0": {"HSE06": -0.04, "HISS": 0.05, "TASK": -0.32, "r²SCAN": -0.28}, "0/−1": {"HSE06": 0.51, "HISS": 0.78, "TASK": 0.41, "r²SCAN": 0.29}}, "passivated": "No deep level was found."}, "agreement_of_the_functionals": {"spread_of_the_binding_energy_at_mid-gap": "0.05 eV, or 2% of HSE06's binding energy", "all_give_the_reaction_with_the_elements_one_sign": true, "all_give_one_effect_on_the_gap": true}, "bare_at_mid-gap_in_HSE06": [{"charge": "0", "net_spin_moment_mu_B": 1, "atoms": [{"atom": "Ge100", "bonds_angstrom": {"Si92": 2.375, "Si97": 2.433, "Ge93": 2.45}, "bond_angles_degrees": [102.0, 108.6, 120.0], "iao_charge": -0.05, "iao_charge_in_the_clean_stack": 0.01}], "largest_move_of_a_host_atom_angstrom": {"within 5 Å": 0.08, "beyond": 0.05}, "hirshfeld_spins": {"Ge100": 0.53}, "hyperfine_couplings_MHz": [{"atom": "Ge100", "isotope": "Ge-73", "isotropic": -133.5, "principal_values": [-187.8, -106.5, -106.4]}, {"atom": "Si97", "isotope": "Si-29", "isotropic": -15.4, "principal_values": [-23.1, -11.9, -11.0]}, {"atom": "Ge83", "isotope": "Ge-73", "isotropic": -17.0, "principal_values": [-19.3, -16.0, -15.5]}, {"atom": "Ge82", "isotope": "Ge-73", "isotropic": -14.9, "principal_values": [-16.7, -14.4, -13.7]}], "localised_orbitals": [{"eV": -0.35, "spin": "up", "filling": 1.0, "share_on_the_near_atoms": 0.7, "largest_shares": {"Ge100": 0.37, "Si92": 0.06, "Ge93": 0.06}}, {"eV": 0.93, "spin": "down", "filling": 0.0, "share_on_the_near_atoms": 0.67, "largest_shares": {"Ge100": 0.34, "Si92": 0.06}}], "included_correction_for_periodic_images_eV": 0.0}], "passivated_in_HSE06": [{"charge": "0", "net_spin_moment_mu_B": 0, "atoms": [{"atom": "N213", "bonds_angstrom": {"H214": 1.016, "H215": 1.016, "Ge100": 1.944, "Si117": 2.041}, "bond_angles_degrees": [106.8, 107.3, 108.4, 109.4, 110.9, 114.0], "iao_charge": -0.78}, {"atom": "H214", "bonds_angstrom": {"N213": 1.016}, "iao_charge": 0.31}, {"atom": "H215", "bonds_angstrom": {"N213": 1.016}, "iao_charge": 0.31}, {"atom": "Ge100", "bonds_angstrom": {"N213": 1.944, "Si92": 2.404, "Si97": 2.446, "Ge93": 2.499}, "bond_angles_degrees": [86.3, 107.4, 111.1, 111.9, 115.9, 119.8], "iao_charge": 0.26, "iao_charge_in_the_clean_stack": 0.01}], "new_bonds_angstrom": {"Ge100–N213": 1.94, "Si117–N213": 2.04, "N213–H214": 1.02, "N213–H215": 1.02}, "largest_move_of_a_host_atom_angstrom": {"within 5 Å": 0.47, "beyond": 0.2}, "included_correction_for_periodic_images_eV": 0.0, "near_atoms_angstrom": {"N213": [-0.08, 0.24, 0.31], "H214": [-0.86, -0.37, 0.52], "H215": [0.74, -0.13, 0.79], "Ge100": [0.19, 0.26, -1.62], "Si117": [-0.37, 2.18, 0.88], "O183": [1.08, 2.38, 0.12], "O195": [-1.75, 2.05, -0.06], "O156": [1.95, -0.7, 1.93], "Si97": [-1.52, 2.0, -1.68], "O165": [-0.18, 1.79, 2.45], "Si92": [-0.74, -1.7, -2.66], "O182": [-2.34, -2.77, 0.25], "O203": [-0.15, -0.54, 3.6], "Si124": [1.14, -1.39, 3.17], "Ge93": [2.35, 1.08, -2.56], "O201": [3.16, -1.83, -0.13], "Si123": [3.39, -1.22, 1.36], "Si99": [-2.56, -2.54, -1.39], "Si132": [-0.75, 0.98, 3.7], "O185": [0.67, -2.85, 2.67], "O198": [-2.37, 1.04, 3.54], "Ge83": [-1.98, -0.37, -4.23], "Ge82": [0.97, 2.52, -4.07]}}], "hydrogen's_vibrations_in_r²SCAN": {"charge": "0", "stretches_with_only_that_bond's_atoms_moving_per_cm": [{"bond": "N213–H215", "length_angstrom": 1.018, "with_H": {"harmonic": 3420, "anharmonic_fundamental": 3230}, "with_D": {"harmonic": 2499, "anharmonic_fundamental": 2398}}]}, "higher_forms_with_the_passivant": {"charge 0": {"HSE06": [{"eV_higher": 0.09, "net_spin_moment_mu_B": 0, "new_bonds_angstrom": {"Ge100–N213": 1.84, "N213–H214": 1.01, "N213–H215": 1.01}}], "r²SCAN": [{"eV_higher": 0.05, "net_spin_moment_mu_B": 0, "new_bonds_angstrom": {"Ge100–N213": 1.84, "N213–H214": 1.01, "N213–H215": 1.01}}, {"eV_higher": 0.12, "net_spin_moment_mu_B": 0, "new_bonds_angstrom": {"Ge100–N213": 1.84, "N213–H214": 1.01, "N213–H215": 1.01}}, {"eV_higher": 0.65, "net_spin_moment_mu_B": 0, "new_bonds_angstrom": {"Si98–O183": 1.63, "Ge100–N213": 1.94, "Si117–Si128": 2.44, "Si117–N213": 2.03, "N213–H214": 1.02, "N213–H215": 1.02}, "broken_bonds_angstrom": {"Si98–Si128": 3.09, "Si117–O183": 3.34}}]}}, "run_times": ["r²SCAN relaxation in our DFT code, 10 runs (211 to 212 atoms): 55 to 170 s each on 16 vCPUs (AMD EPYC).", "search of the defect's forms with the learned potential PET-MAD, 3 runs (211 to 214 atoms): 108 to 426 s each on 16 vCPUs (Intel Xeon).", "r²SCAN single point with a search for lower states in our DFT code, 4 runs (211 to 212 atoms): 116 to 162 s each on 16 vCPUs (AMD EPYC).", "r²SCAN rough single points on the proposed forms in our DFT code, 6 runs (211 to 214 atoms): 26 to 215 s each on 16 vCPUs (AMD EPYC, AMD EPYC 9755, Intel Xeon 6975P-C, Intel Xeon Platinum 8488C).", "HSE06 relaxation in our DFT code (212 atoms): 328 s on 16 vCPUs (AMD EPYC).", "HSE06 single point with a search for lower states in our DFT code, 4 runs (211 to 212 atoms): 37 to 40 s each on one H200.", "HSE06 relaxation in our DFT code, 3 runs (211 atoms): 20 s each on one H200.", "HISS single point with a search for lower states in our DFT code, 3 runs (211 atoms): 56 to 77 s each on one H200.", "HISS single point with a search for lower states in our DFT code, 2 runs (212 to 214 atoms): 60 to 64 s each on one H100.", "TASK single point with a search for lower states in our DFT code, 4 runs (211 to 212 atoms): 139 to 318 s each on 16 vCPUs (AMD EPYC).", "r²SCAN relaxation in our DFT code, 8 runs (214 atoms): 12 to 26 s each on one H100.", "relaxations with a learned potential, and not DFT, 2 runs (214 atoms): 10 to 17 s each on one shared H100.", "r²SCAN single point with a search for lower states in our DFT code (214 atoms): 17 s on one H100.", "HSE06 relaxation in our DFT code, 2 runs (214 atoms): 16 to 18 s each on one H100.", "HSE06 single point with a search for lower states in our DFT code (214 atoms): 39 s on one H100.", "r²SCAN displacements of hydrogen in our DFT code (214 atoms): 546 s on 16 vCPUs (AMD EPYC 9755)."]}